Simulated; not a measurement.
{"formula": "K2BaS12O12", "space_group": "P2/c", "property": "band gap under pressure", "method": {"name": "r²SCAN, from cells of slightly less and more volume with the shape and atoms relaxed, at 0 K", "program": "dft", "known_error": "In our tests of r²SCAN on nine mostly stiff crystals without moments, the gap's dE/d ln V was on average 1.0 eV from the measured one and its dE/dP 7 meV per GPa, though a soft crystal's error per GPa can be many times that."}, "notes": ["The remaining notes are on the crystal's structure and ground state.", "The gap in r²SCAN is typically 20 to 30% too narrow, by our tests."], "values": {"gap_slope_with_pressure_meV_per_GPa": -77.8, "gap_slope_with_log_volume_eV": 1.14, "least_direct_gap_slope_with_log_volume_eV": 1.06, "hydrostatic_bulk_modulus_GPa": 14.7}, "structure": {"cell": {"a": 11.689, "b": 10.979, "c": 9.188, "beta": 111.74}, "sites": [["K", "2a", 0, 0, 0], ["K", "2f", 0.5, 0.445, 0.25], ["Ba", "2f", 0.5, 0.0146, 0.25], ["S", "4g", 0.1021, 0.3458, 0.9554], ["S", "4g", 0.154, 0.4171, 0.1792], ["S", "4g", 0.1701, 0.2849, 0.3411], ["S", "4g", 0.2481, 0.1047, 0.9264], ["S", "4g", 0.2532, 0.2987, 0.9074], ["S", "4g", 0.3665, 0.273, 0.4597], ["O", "4g", 0.1392, 0.0635, 0.7985], ["O", "4g", 0.2449, 0.0767, 0.08], ["O", "4g", 0.3662, 0.0713, 0.9159], ["O", "4g", 0.3737, 0.188, 0.5841], ["O", "4g", 0.407, 0.3965, 0.5103], ["O", "4g", 0.4176, 0.2283, 0.3468]], "relaxed_in": "r²SCAN", "starting_structure": "a measured one from the Crystallography Open Database"}, "ground_state": {"method": "r²SCAN", "program": "dft", "energy_above_hull_meV_per_atom": 47, "band_gap_eV": 3.08, "magnetic_order": "none"}, "notes_on_the_results": {"notes": ["With 2% less and more volume (steps of 0.02 in ln V), and the shape and atoms relaxed, the pressure changes by +0.32 and −0.27 GPa, which is a bulk modulus of 14.7 GPa. Each 1% of volume changes a by 0.38%, b by 0.30% and c by 0.43%, and the angles too.", "The r²SCAN gap changes by −22 meV when squeezed and by +23 meV when stretched, so dE/d ln V is 1.14 eV and dE/dP is −77.8 meV per GPa.", "The least direct gap changes by −21 meV when squeezed and by +22 meV when stretched, so its dE/d ln V is 1.06 eV and its dE/dP is −72.2 meV per GPa."]}, "run_times": {"this_property": ["r²SCAN relaxation in a fixed cell, 9 runs (54 atoms, 40 k-points): from 75 s (4 steps) to 3.1 min (9 steps) on 16 vCPUs (Intel Xeon), summing to 17 min.", "r²SCAN single point with band energies, 3 runs (54 atoms, 12 k-points): from 39 s to 41 s (both of those: bands at 25 k-points) on 16 vCPUs (Intel Xeon), summing to 2.0 min.", "Together these used 5.0 vCPU-hours."]}}